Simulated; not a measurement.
{"formula": "Ca3N2", "space_group": "R-3c", "property": "relaxed structure and formation energy", "method": {"name": "r²SCAN", "program": "dft", "known_error": "On compounds other than oxides and halides in our tests, it missed measured formation enthalpies by 0.06 eV per atom and volumes by 1.6% on average. Its competing phases and elements may have used any of our builds. Put on one zero, their energies agreed within 0.13 meV per atom in nine of ten, but about one magnetic run in fifty ended in another state."}, "notes": ["A learned potential took the relaxation's first steps, and DFT finished it. No distortion of lower symmetry was looked for, except any that an order of spins or orbitals brings, so the crystal may be unstable against one.", "The hull is built from a list of measured and predicted phases of these elements, in the same method. Most of those were relaxed by a learned potential and then loosely by DFT, which in a few left the potential's cell as it was.", "The formation energy is relative to fcc Ca and N₂ molecules.", "A real form can lie above another if it is made at high pressure or temperature. DFT can also misrank two forms, as r²SCAN puts rutile above anatase, and hcp Co above bcc.", "The gap in r²SCAN is typically 20 to 30% too narrow, by our tests."], "values": {"formation_energy_eV_per_atom": -0.935, "energy_above_hull_meV_per_atom": 17, "cohesive_energy_eV_per_atom": 4.1, "band_gap_eV": 1.22, "gap_is_direct": false, "least_direct_gap_eV": 1.39, "density_g_per_cm3": 2.72, "volume_Å3_per_atom": 18.09, "magnetic_order": "none", "dimensions_of_bonding": 3, "is_polar": false, "nearest_neighbours_Å": {"Ca–N": 2.4}, "neighbours": {"Ca": "4 N (2 at 2.40 and 2 at 2.52 Å) [CaN₄, with angles of 86, 95, 118 and 132°]", "N": "6 Ca (3 at 2.40 and 3 at 2.52 Å)"}, "shortest_distances_of_other_pairs_Å": {"Ca–Ca": 3.19}, "lowest_mixture_of_other_formulas": [{"formula": "Ca8N5", "space_group": "F-43m", "share_of_atoms": 0.867, "formation_energy_eV_per_atom": -0.895, "structure_is_from": "Alexandria"}, {"formula": "CaN", "space_group": "C2/m", "share_of_atoms": 0.133, "formation_energy_eV_per_atom": -0.856, "structure_is_by_analogy": true}], "energy_above_that_mixture_meV_per_atom": -45}, "measured": ["Measured on Ca3N2 (α, anti-bixbyite, Ia-3): band gap 1.55 eV.", "Measured on Ca3N2 (hexagonal): density 2.63 g/cm³ (290 K).", "Measured on Ca3N2 (hexagonal): density 2.62 g/cm³.", "Measured on Ca3N2 (β, pseudohexagonal): density 2.67 g/cm³ (theoretical density).", "Measured on Ca3N2 (Ia-3): formation enthalpy -431 kJ/mol (298 K, Barin thermochemical tables).", "Measured on Ca3N2 (Ia-3): formation enthalpy -434 kJ/mol.", "Measured on Ca3N2 (Ia-3): formation enthalpy -436.4 kJ/mol (298 K)."], "structure": {"cell": {"a": 6.162, "c": 16.507}, "sites": [["Ca", "18e", 0.2991, 0, 0.25], ["N", "12c", 0, 0, 0.1461]], "relaxed_in": "r²SCAN", "before_relaxation": {"source": "a calculated one from the Materials Project", "space_group": "R-3c", "cell": {"a": 6.178, "c": 16.57}, "sites": [["Ca", "18e", 0.2993, 0, 0.25], ["N", "12c", 0, 0, 0.1463]]}}, "notes_on_the_results": {"notes": ["Through its 4 N, Ca shares edges with 4 Ca, and corners with 12 Ca (Ca–N–Ca 91 to 162°).", "The crystal lies 17 meV per atom above another structure of this formula, one from the Materials Project in space group Ia-3. That structure has a formation energy of −0.953 eV per atom and 18.5 Å³ per atom, and is listed with 40 atoms in its primitive cell. On its own mesh of k-points, that structure's gap is 1.6 eV in r²SCAN. The Materials Project or the COD lists a sample in that space group.", "The relaxed crystal is itself among the listed phases, one from the Materials Project, and the Materials Project or the COD lists a sample in its space group.", "No moments survive from a start with parallel spins.", "The band gap is indirect, from the zone-boundary point k = (0, 0.5, 1) to Γ. The least direct gap lies at Γ. Here k is in the reciprocal axes of the conventional cell."]}, "run_times": {"relaxation_and_ground_state": ["r²SCAN single point, 2 runs (10 atoms): 5 s (6×6×6 k-mesh) and 8 s (4×4×4 k-mesh, spin-polarised) on 4 vCPUs.", "r²SCAN relaxation (10 atoms, 4×4×4 k-mesh, 4 steps): 3 s on one H100 GPU.", "r²SCAN single point with band energies, 3 runs (10 atoms, 4×4×4 k-mesh): from 5 s (bands at 20 k-points) to 13 s (bands at 11 k-points) on 4 vCPUs, summing to 31 s.", "Together these used 2.9 vCPU-minutes and 3 s of an H100."]}}